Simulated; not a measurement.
{"formula": "ZrPdGa", "space_group": "P-6m2", "property": "plasma frequency and Fermi velocity", "method": {"name": "r²SCAN", "program": "The DFT code and BoltzTraP2 26.3.1", "known_error": "In our tests on 28 metals, its plasma frequencies missed the measured ones by 13% in the median and were mostly too high, most of all in the magnets Fe and FeSn, at 1.7 and 2.6 times the measured."}, "notes": ["BoltzTraP2 interpolated the bands from 840 irreducible k-points. The sums over the Fermi surface are at 300 K, without spin–orbit coupling. The plasma frequency is Drude's, unscreened. All electrons are taken to have one mean free path λ, which isn't calculated. Correlations that make electrons heavier are left out.", "These are the figures of the magnetic order that is given, and can change much with that order."], "caution": "The crystal's structure or ground state is in some doubt; see the notes after the results.", "values": {"plasma_frequency_eV": 4.54, "rms_fermi_velocity_1e5_m_per_s": 4.68, "resistivity_times_mean_free_path_1e-16_ohm_m2": 12.3, "lowest_plasma_frequency_eV": 3.24, "highest_plasma_frequency_eV": 6.4, "resistivity_times_mean_free_path_along_best_axis_1e-16_ohm_m2": 6.11, "resistivity_times_mean_free_path_along_worst_axis_1e-16_ohm_m2": 24.8}, "structure": {"cell": {"a": 4.405, "c": 3.1}, "sites": [["Zr", "1a", 0, 0, 0], ["Pd", "1d", "1/3", "2/3", 0.5], ["Ga", "1f", "2/3", "1/3", 0.5]], "relaxed_in": "r²SCAN", "starting_structure": "a calculated one, made by putting other elements into a structure from the Materials Project or the Crystallography Open Database and relaxing it with the learned potential PET-OMat"}, "ground_state": {"method": "r²SCAN", "program": "dft", "energy_above_hull_meV_per_atom": 60, "magnetic_order": "antiferromagnetic", "kind_of_order_is_decided_in_this_method": false}, "notes_on_the_results": {"notes": ["The plasma frequency is 3.24 eV in the ab plane and 6.40 along c, with a root mean square of 4.54. On their own k-mesh, these sums have 0.63 states per eV and atom at the Fermi level.", "The resistivity times λ is 24.8 × 10⁻¹⁶ Ω m² in the ab plane and 6.11 along c, with a harmonic mean of 12.3.", "The remaining notes are on the crystal's structure and ground state.", "The crystal lies 60 meV per atom above another structure of this formula, one built by analogy with a form of HfPdGe, in space group P2_1/m.", "The magnetic order is undecided, since the lowest states are too close to rank with confidence. DFT often gives a metal weak moments that the real one lacks, so this one's may not be real."]}, "run_times": {"this_property": ["r²SCAN single point with band energies, 5 runs (6 atoms, 2,688 k-points, spin-polarised): from 28 s (bands at 135 k-points) to 63 s (bands at 320 k-points) on 16 vCPUs (Intel Xeon), summing to 4.1 min.", "BoltzTraP2, band interpolation and Boltzmann transport, 3 runs (6 atoms, 12 bands): from 6 s (135 irreducible k-points) to 16 s (840 irreducible k-points) on 4 vCPUs (AMD EPYC), summing to 30 s.", "Together these used 67 vCPU-minutes."]}}